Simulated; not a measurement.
{"formula": "SiAsSe", "space_group": "Pnna", "property": "large polarons", "method": {"name": "r²SCAN+rVV10, by Fröhlich's model and Feynman's solution of it, from the band masses, the Born charges and the vibrations at Γ, with the response to a field in r²SCAN", "program": "dft", "known_error": "In our tests on six simple semiconductors and halides, the electrons' coupling lay within 20% of the value that follows from measurements in five (listed by Devreese, arXiv:cond-mat/0004497) and was half of it in CuCl (whose measured phonon we took from memory), and holes, edges of d or f bands and compounds of Pb, Bi or Po weren't tested."}, "notes": ["Spin–orbit coupling is left out. Where an edge is made of the levels of As or Se, other than s levels, it can change that carrier's mass severalfold, and the other values change with the mass.", "Masses are in electron masses, at the polar phonons' energy from each band edge, and α is the Fröhlich coupling. The model leaves out short-range forces, which can trap a carrier whatever its α.", "Here k is in the reciprocal vectors of the cell that is given.", "The remaining notes are on the crystal's structure and ground state.", "The gap in r²SCAN+rVV10 is typically 20 to 30% too narrow, by our tests."], "caution": "Some of these results are doubtful; see the notes after them.", "values": {"electron_frohlich_coupling": null, "electron_polaron_binding_meV": null, "electron_polaron_mass_m_e": null, "hole_frohlich_coupling": null, "hole_polaron_binding_meV": null, "hole_polaron_mass_m_e": null, "mean_longitudinal_polar_phonon_meV": 24}, "structure": {"cell": {"a": 4.948, "b": 9.898, "c": 12.035}, "sites": [["Si", "4c", 0.25, 0, 0.2348], ["Si", "4d", 0.702, 0.25, 0.25], ["As", "8e", 0.0729, 0.5889, 0.8642], ["Se", "8e", 0.0638, 0.6531, 0.3846]], "relaxed_in": "r²SCAN+rVV10", "starting_structure": "a guess, made by putting other elements into another crystal's structure, and relaxing or resizing it with learned potentials"}, "ground_state": {"method": "r²SCAN+rVV10", "program": "dft", "energy_above_hull_meV_per_atom": 0, "magnetic_order": "none"}, "notes_on_the_results": {"notes": ["ε∞ is 7.55 and ε₀ is 9.36, and 1/ε∞ − 1/ε₀, as a mean over directions, is 0.0237. The longitudinal polar modes that screen most lie between 6 and 48 meV. One mean stands for them only roughly.", "Electrons, at a point near k = (0.16, 0.19, 0): the conductivity mass is 0.51, and α uses ⟨√m⟩² = 0.57. Summed over the polar modes, α is 0.45, and with a mean phonon of 24 meV the length √(ħ/2mω) is 16.7 Å. The polaron is bound by 10.8 meV, and its mass is 0.56. With the band's anisotropy, the coupling is taken to add to the polaron's mass as α = 0.53 would in a round band. By direction and band, the masses run from about 0.28 to 1.3 or more, so one mass stands for them only roughly. None of these numbers for the electrons counts as a value, since in r²SCAN+rVV10 another valley at a point near k = (0, 0.49, 0), or a flat stretch of the band, lies within 0.05 eV of their edge, and the model leaves that out.", "Holes, at the zone-boundary point k = (0.5, 0.5, 0.5): the conductivity mass is 1.5, and α uses ⟨√m⟩² = 1.5, over 2 bands. Summed over the polar modes, α is 0.76, and with a mean phonon of 24 meV the length √(ħ/2mω) is 10.5 Å. The polaron is bound by 18.3 meV, and its mass is 1.7. With the band's anisotropy, the coupling is taken to add to the polaron's mass as α = 0.90 would in a round band. By direction and band, the masses run from about 0.72 to 9.3 or more, so one mass stands for them only roughly. None of these numbers for the holes counts as a value, since in r²SCAN+rVV10 another valley at a point near k = (0.34, 0, 0), or a flat stretch of the band, lies within 0.05 eV of their edge, and the model leaves that out."]}, "run_times": {"this_property": ["r²SCAN+rVV10 finite-difference Γ-point phonons with their ground state (24 atoms, 36 k-points): 3.6 min on 16 vCPUs (AMD EPYC).", "r²SCAN DFPT permittivity and Born charges with their ground state (24 atoms, 36 k-points, further k-points of its own for the field's response): 1.8 min on 16 vCPUs (AMD EPYC).", "r²SCAN+rVV10 single point with band energies, 6 runs (24 atoms, 16 k-points): from 10 s (bands at 14 k-points) to 48 s (bands at 197 k-points) on 16 vCPUs, summing to 1.9 min.", "r²SCAN+rVV10 single point with band energies, 2 runs (24 atoms, 16 k-points): 15 s (bands at 1 k-point) and 19 s (bands at 4 k-points) on 4 vCPUs (AMD EPYC).", "Together these used 2.0 vCPU-hours."]}}